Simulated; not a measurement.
{"material": "amorphous Ta₀.₈Zr₀.₂O₂.₄ on 4H-SiC", "family": "amorphous insulators on GaN and silicon carbide", "design": {"channel": "4H-SiC", "host": "Ta", "guest": "Zr", "share": 0.2, "nitrogen": 0}, "what": "one periodic stack of amorphous Ta₀.₈Zr₀.₂O₂.₄ and 4H-SiC(0001), with two interfaces", "formula": "Ta20Zr5C120H24O72Si120", "method": "Quenched from the melt with the learned potential PET-MAD, and partly relaxed in r²SCAN with the channel's inner planes held. The barriers use this stack's line-up, HSE06 edges for the channel, and dielectric-dependent PBE0 edges for the vibrating glass. The channel is two mirrored halves, whose backs are capped with hydrogen and face each other across a gap.", "check_against_measurements": {"summary": "Barriers for holes were compared with 18 photoemission values from three groups, mostly of simple oxides on GaN. A change of insulator within one group's values was 0.63 eV off, against 1.03 eV for predicting no change, but among the metal oxides alone it was hardly better than predicting no change. Barriers for electrons failed the same check (1.6 eV off, no better than no change), and oxynitrides, the interface's own dipole and the other properties are unchecked.", "properties": {"barrier for holes": {"bar": "missed, with an error in a change of 0.63 eV, where 0.5 was allowed and predicting no change gives 1.03", "least_change_taken_as_resolved": "0.65 eV"}}, "failed": {"barrier for electrons": "an error in a change of 1.63 eV, against a bar of 0.50 and 1.60 for predicting no change"}}, "known_limit": "Against 12 measured cases on GaN and SiC, ten of this method's conduction edges were within about 0.8 eV, as often high as low. MgO's was about 3 eV too low, and that of an oxide of Al and Ti 1.5 eV too high. So a change in the barrier for electrons between insulators was no better than predicting none.", "caveats": ["By our own rule, a cell is partly crystallised if its cations' strongest Bragg peak is over half a perfect crystal's. Glassy ones have 0.15 to 0.4 of it, and some lie between.", "The hybrid's gaps of these glasses can miss those of real films by about 2 eV either way. Silica's is 9.9 eV against a measured 8.9 (Afanas'ev and Stesmans, 2000), and MgO's barriers on GaN are 2.3 eV for holes and 0.1 for electrons, against a measured 1.2 and 2.8 (Supardan and colleagues, 2019)."], "quench_ps": 13.8, "partly_crystallised": false, "strongest_bragg_peak_of_the_cations": 0.264, "barriers_ev": {"electrons": 0.006, "holes": 2.42}, "r2scan_gap_at_one_k_point_ev": 2.439, "largest_force_left_ev_angstrom": 0.061, "structure_from_learned_potential": {"lattice_angstrom": [[9.228, 5.328, 0.0], [-9.228, 5.328, 0.0], [0.0, 0.0, 43.664]], "sites_fractional": [["Si", 0.0043, 0.5091, 0.6291], ["Si", 0.1678, 0.8364, 0.6274], ["Si", 0.9986, 0.0078, 0.6297], ["Si", 0.1654, 0.3368, 0.6284], ["Si", 0.3349, 0.6711, 0.625], ["Si", 0.3277, 0.1672, 0.6269], ["Si", 0.4992, 0.5042, 0.6276], ["Si", 0.665, 0.8352, 0.6286], ["Si", 0.4968, 0.0068, 0.6275], ["Si", 0.6647, 0.3372, 0.6273], ["Si", 0.8321, 0.6712, 0.6288], ["Si", 0.8286, 0.1697, 0.628], ["C", 0.1669, 0.6708, 0.6124], ["C", 0.3309, 0.0025, 0.6126], ["C", 0.1642, 0.1706, 0.613], ["C", 0.332, 0.5022, 0.6131], ["C", 0.501, 0.8402, 0.6136], ["C", 0.4971, 0.3351, 0.6138], ["C", 0.6665, 0.6698, 0.6128], ["C", 0.8314, 0.0038, 0.6142], ["C", 0.6644, 0.1703, 0.6128], ["C", 0.8346, 0.5044, 0.6147], ["C", 0.0003, 0.8386, 0.6151], ["C", 0.9979, 0.3378, 0.6148], ["Si", 0.1662, 0.6672, 0.5696], ["Si", 0.3328, 0.0001, 0.5697], ["Si", 0.1659, 0.1672, 0.5701], ["Si", 0.3331, 0.4999, 0.5699], ["Si", 0.5007, 0.835, 0.5701], ["Si", 0.4994, 0.3336, 0.5702], ["Si", 0.6669, 0.6673, 0.5702], ["Si", 0.8331, 0.0006, 0.5706], ["Si", 0.6662, 0.167, 0.5699], ["Si", 0.8337, 0.5008, 0.5706], ["Si", 0.9999, 0.8345, 0.5708], ["Si", 0.9994, 0.3341, 0.5707], ["C", 0.1667, 0.5, 0.5557], ["C", 0.3333, 0.8333, 0.5557], ["C", 0.1667, 1.0, 0.5557], ["C", 0.3333, 0.3333, 0.5557], ["C", 0.5, 0.6667, 0.5557], ["C", 0.5, 0.1667, 0.5557], ["C", 0.6667, 0.5, 0.5557], ["C", 0.8333, 0.8333, 0.5557], ["C", 0.6667, 1.0, 0.5557], ["C", 0.8333, 0.3333, 0.5557], ["C", 0.0, 0.6667, 0.5557], ["C", 0.0, 0.1667, 0.5557], ["Si", 0.1667, 0.5, 0.5123], ["Si", 0.3333, 0.8333, 0.5123], ["Si", 0.1667, 1.0, 0.5123], ["Si", 0.3333, 0.3333, 0.5123], ["Si", 0.5, 0.6667, 0.5123], ["Si", 0.5, 0.1667, 0.5123], ["Si", 0.6667, 0.5, 0.5123], ["Si", 0.8333, 0.8333, 0.5123], ["Si", 0.6667, 1.0, 0.5123], ["Si", 0.8333, 0.3333, 0.5123], ["Si", 0.0, 0.6667, 0.5123], ["Si", 0.0, 0.1667, 0.5123], ["C", 0.1667, 0.6667, 0.4978], ["C", 0.3333, 0.0, 0.4978], ["C", 0.1667, 0.1667, 0.4978], ["C", 0.3333, 0.5, 0.4978], ["C", 0.5, 0.8333, 0.4978], ["C", 0.5, 0.3333, 0.4978], ["C", 0.6667, 0.6667, 0.4978], ["C", 0.8333, 0.0, 0.4978], ["C", 0.6667, 0.1667, 0.4978], ["C", 0.8333, 0.5, 0.4978], ["C", 0.0, 0.8333, 0.4978], ["C", 0.0, 0.3333, 0.4978], ["Si", 0.1667, 0.6667, 0.4546], ["Si", 0.3333, 0.0, 0.4546], ["Si", 0.1667, 0.1667, 0.4546], ["Si", 0.3333, 0.5, 0.4546], ["Si", 0.5, 0.8333, 0.4546], ["Si", 0.5, 0.3333, 0.4546], ["Si", 0.6667, 0.6667, 0.4546], ["Si", 0.8333, 0.0, 0.4546], ["Si", 0.6667, 0.1667, 0.4546], ["Si", 0.8333, 0.5, 0.4546], ["Si", 0.0, 0.8333, 0.4546], ["Si", 0.0, 0.3333, 0.4546], ["C", 1.0, 0.5, 0.4403], ["C", 0.1667, 0.8333, 0.4403], ["C", 0.0, 0.0, 0.4403], ["C", 0.1667, 0.3333, 0.4403], ["C", 0.3333, 0.6667, 0.4403], ["C", 0.3333, 0.1667, 0.4403], ["C", 0.5, 0.5, 0.4403], ["C", 0.6667, 0.8333, 0.4403], ["C", 0.5, 1.0, 0.4403], ["C", 0.6667, 0.3333, 0.4403], ["C", 0.8333, 0.6667, 0.4403], ["C", 0.8333, 0.1667, 0.4403], ["Si", 1.0, 0.5, 0.397], ["Si", 0.1667, 0.8333, 0.397], ["Si", 0.0, 0.0, 0.397], ["Si", 0.1667, 0.3333, 0.397], ["Si", 0.3333, 0.6667, 0.397], ["Si", 0.3333, 0.1667, 0.397], ["Si", 0.5, 0.5, 0.397], ["Si", 0.6667, 0.8333, 0.397], ["Si", 0.5, 1.0, 0.397], ["Si", 0.6667, 0.3333, 0.397], ["Si", 0.8333, 0.6667, 0.397], ["Si", 0.8333, 0.1667, 0.397], ["C", 0.1667, 0.6667, 0.3825], ["C", 0.3333, 0.0, 0.3825], ["C", 0.1667, 0.1667, 0.3825], ["C", 0.3333, 0.5, 0.3825], ["C", 0.5, 0.8333, 0.3825], ["C", 0.5, 0.3333, 0.3825], ["C", 0.6667, 0.6667, 0.3825], ["C", 0.8333, 0.0, 0.3825], ["C", 0.6667, 0.1667, 0.3825], ["C", 0.8333, 0.5, 0.3825], ["C", 0.0, 0.8333, 0.3825], ["C", 0.0, 0.3333, 0.3825], ["H", 0.1667, 0.6667, 0.358], ["H", 0.3333, 0.0, 0.358], ["H", 0.1667, 0.1667, 0.358], ["H", 0.3333, 0.5, 0.358], ["H", 0.5, 0.8333, 0.358], ["H", 0.5, 0.3333, 0.358], ["H", 0.6667, 0.6667, 0.358], ["H", 0.8333, 0.0, 0.358], ["H", 0.6667, 0.1667, 0.358], ["H", 0.8333, 0.5, 0.358], ["H", 0.0, 0.8333, 0.358], ["H", 0.0, 0.3333, 0.358], ["Si", 0.0045, 0.5028, 0.0025], ["Si", 0.1735, 0.8354, 0.9983], ["Si", 0.0008, 0.9965, 0.0022], ["Si", 0.1704, 0.3376, 0.0005], ["Si", 0.3363, 0.6687, 0.9998], ["Si", 0.3324, 0.1669, 0.9976], ["Si", 0.5045, 0.5063, 0.9987], ["Si", 0.6719, 0.8358, 0.9999], ["Si", 0.5037, 0.001, 0.9995], ["Si", 0.6724, 0.3341, 0.0006], ["Si", 0.8363, 0.6614, 0.9984], ["Si", 0.8391, 0.1664, 0.0018], ["C", 0.1714, 0.6698, 0.0148], ["C", 0.3366, 0.0035, 0.0135], ["C", 0.1687, 0.1679, 0.0139], ["C", 0.3376, 0.503, 0.0145], ["C", 0.5032, 0.8339, 0.014], ["C", 0.5014, 0.3344, 0.012], ["C", 0.6726, 0.6685, 0.0137], ["C", 0.8356, 0.9993, 0.0159], ["C", 0.6701, 0.1664, 0.0143], ["C", 0.8362, 0.4998, 0.0156], ["C", 0.0033, 0.8295, 0.0135], ["C", 0.0033, 0.3351, 0.0154], ["Si", 0.1678, 0.6678, 0.0578], ["Si", 0.3337, 0.0009, 0.057], ["Si", 0.1676, 0.1671, 0.0574], ["Si", 0.3344, 0.5009, 0.0575], ["Si", 0.5004, 0.8332, 0.0573], ["Si", 0.4997, 0.3333, 0.0566], ["Si", 0.6679, 0.667, 0.0571], ["Si", 0.8332, 0.9994, 0.0583], ["Si", 0.667, 0.1664, 0.0576], ["Si", 0.8336, 0.5003, 0.0581], ["Si", 0.0004, 0.8319, 0.0572], ["Si", 0.0005, 0.3336, 0.0582], ["C", 0.1667, 0.5, 0.072], ["C", 0.3333, 0.8333, 0.072], ["C", 0.1667, 1.0, 0.072], ["C", 0.3333, 0.3333, 0.072], ["C", 0.5, 0.6667, 0.072], ["C", 0.5, 0.1667, 0.072], ["C", 0.6667, 0.5, 0.072], ["C", 0.8333, 0.8333, 0.072], ["C", 0.6667, 1.0, 0.072], ["C", 0.8333, 0.3333, 0.072], ["C", 0.0, 0.6667, 0.072], ["C", 0.0, 0.1667, 0.072], ["Si", 0.1667, 0.5, 0.1153], ["Si", 0.3333, 0.8333, 0.1153], ["Si", 0.1667, 1.0, 0.1153], ["Si", 0.3333, 0.3333, 0.1153], ["Si", 0.5, 0.6667, 0.1153], ["Si", 0.5, 0.1667, 0.1153], ["Si", 0.6667, 0.5, 0.1153], ["Si", 0.8333, 0.8333, 0.1153], ["Si", 0.6667, 1.0, 0.1153], ["Si", 0.8333, 0.3333, 0.1153], ["Si", 0.0, 0.6667, 0.1153], ["Si", 0.0, 0.1667, 0.1153], ["C", 0.1667, 0.6667, 0.1298], ["C", 0.3333, 0.0, 0.1298], ["C", 0.1667, 0.1667, 0.1298], ["C", 0.3333, 0.5, 0.1298], ["C", 0.5, 0.8333, 0.1298], ["C", 0.5, 0.3333, 0.1298], ["C", 0.6667, 0.6667, 0.1298], ["C", 0.8333, 0.0, 0.1298], ["C", 0.6667, 0.1667, 0.1298], ["C", 0.8333, 0.5, 0.1298], ["C", 0.0, 0.8333, 0.1298], ["C", 0.0, 0.3333, 0.1298], ["Si", 0.1667, 0.6667, 0.173], ["Si", 0.3333, 0.0, 0.173], ["Si", 0.1667, 0.1667, 0.173], ["Si", 0.3333, 0.5, 0.173], ["Si", 0.5, 0.8333, 0.173], ["Si", 0.5, 0.3333, 0.173], ["Si", 0.6667, 0.6667, 0.173], ["Si", 0.8333, 0.0, 0.173], ["Si", 0.6667, 0.1667, 0.173], ["Si", 0.8333, 0.5, 0.173], ["Si", 0.0, 0.8333, 0.173], ["Si", 0.0, 0.3333, 0.173], ["C", 1.0, 0.5, 0.1873], ["C", 0.1667, 0.8333, 0.1873], ["C", 0.0, 0.0, 0.1873], ["C", 0.1667, 0.3333, 0.1873], ["C", 0.3333, 0.6667, 0.1873], ["C", 0.3333, 0.1667, 0.1873], ["C", 0.5, 0.5, 0.1873], ["C", 0.6667, 0.8333, 0.1873], ["C", 0.5, 1.0, 0.1873], ["C", 0.6667, 0.3333, 0.1873], ["C", 0.8333, 0.6667, 0.1873], ["C", 0.8333, 0.1667, 0.1873], ["Si", 1.0, 0.5, 0.2307], ["Si", 0.1667, 0.8333, 0.2307], ["Si", 0.0, 0.0, 0.2307], ["Si", 0.1667, 0.3333, 0.2307], ["Si", 0.3333, 0.6667, 0.2307], ["Si", 0.3333, 0.1667, 0.2307], ["Si", 0.5, 0.5, 0.2307], ["Si", 0.6667, 0.8333, 0.2307], ["Si", 0.5, 1.0, 0.2307], ["Si", 0.6667, 0.3333, 0.2307], ["Si", 0.8333, 0.6667, 0.2307], ["Si", 0.8333, 0.1667, 0.2307], ["C", 0.1667, 0.6667, 0.2451], ["C", 0.3333, 0.0, 0.2451], ["C", 0.1667, 0.1667, 0.2451], ["C", 0.3333, 0.5, 0.2451], ["C", 0.5, 0.8333, 0.2451], ["C", 0.5, 0.3333, 0.2451], ["C", 0.6667, 0.6667, 0.2451], ["C", 0.8333, 0.0, 0.2451], ["C", 0.6667, 0.1667, 0.2451], ["C", 0.8333, 0.5, 0.2451], ["C", 0.0, 0.8333, 0.2451], ["C", 0.0, 0.3333, 0.2451], ["H", 0.1667, 0.6667, 0.2696], ["H", 0.3333, 0.0, 0.2696], ["H", 0.1667, 0.1667, 0.2696], ["H", 0.3333, 0.5, 0.2696], ["H", 0.5, 0.8333, 0.2696], ["H", 0.5, 0.3333, 0.2696], ["H", 0.6667, 0.6667, 0.2696], ["H", 0.8333, 0.0, 0.2696], ["H", 0.6667, 0.1667, 0.2696], ["H", 0.8333, 0.5, 0.2696], ["H", 0.0, 0.8333, 0.2696], ["H", 0.0, 0.3333, 0.2696], ["Ta", 0.2497, 0.1319, 0.9176], ["Ta", 0.3023, 0.5668, 0.7553], ["O", 0.7876, 0.3061, 0.7223], ["O", 0.7745, 0.0879, 0.9081], ["O", 0.2239, 0.6838, 0.9054], ["O", 0.6582, 0.9738, 0.7745], ["O", 0.662, 0.327, 0.665], ["Ta", 0.6995, 0.0944, 0.8083], ["O", 0.8358, 0.632, 0.9611], ["O", 0.3744, 0.3673, 0.8345], ["O", 0.3571, 0.5403, 0.9078], ["O", 0.5001, 0.995, 0.9624], ["O", 0.6759, 0.1379, 0.8536], ["O", 0.8108, 0.7175, 0.7878], ["O", 0.0028, 0.2389, 0.7315], ["O", 0.4916, 0.0299, 0.6653], ["O", 0.2802, 0.8424, 0.7166], ["O", 0.2761, 0.0736, 0.8387], ["O", 0.1255, 0.5259, 0.7246], ["Ta", 0.3748, 0.6958, 0.8742], ["O", 0.9053, 0.8026, 0.8509], ["Ta", 0.2381, 0.2037, 0.8126], ["Ta", 0.9055, 0.7764, 0.8936], ["O", 0.7982, 0.8513, 0.9134], ["O", 0.3233, 0.2109, 0.7763], ["Ta", 0.9491, 0.3709, 0.748], ["O", 0.1741, 0.3575, 0.9636], ["Ta", 0.0581, 0.4284, 0.824], ["O", 0.659, 0.8217, 0.6655], ["O", 0.3642, 0.0392, 0.9018], ["O", 0.9688, 0.3933, 0.9147], ["O", 0.0837, 0.9287, 0.9022], ["O", 0.308, 0.3187, 0.7182], ["Ta", 0.8872, 0.0389, 0.9365], ["Zr", 0.5693, 0.6758, 0.9278], ["O", 0.3971, 0.6756, 0.7182], ["O", 0.8495, 0.2603, 0.7885], ["O", 0.3345, 0.6766, 0.6628], ["Ta", 0.7863, 0.524, 0.794], ["Ta", 0.5617, 0.8528, 0.7396], ["O", 0.9896, 0.9871, 0.9651], ["O", 0.3072, 0.1445, 0.6643], ["Ta", 0.4451, 0.0776, 0.8522], ["O", 0.0362, 0.5438, 0.6666], ["Ta", 0.6644, 0.1835, 0.6907], ["O", 0.4078, 0.4822, 0.7655], ["O", 0.6566, 0.587, 0.8974], ["O", 0.7194, 0.3415, 0.9052], ["Zr", 0.1808, 0.4978, 0.9324], ["Zr", 0.6622, 0.6601, 0.6904], ["Ta", 0.4627, 0.3436, 0.7423], ["O", 0.9042, 0.5224, 0.7617], ["O", 0.5155, 0.0797, 0.8099], ["O", 0.6031, 0.0095, 0.7155], ["Ta", 0.8707, 0.8735, 0.8151], ["O", 0.6842, 0.8459, 0.9623], ["O", 0.1941, 0.8411, 0.9611], ["O", 0.5042, 0.5121, 0.6646], ["O", 0.6898, 0.7964, 0.7295], ["O", 0.5035, 0.8165, 0.9095], ["O", 0.0002, 0.0291, 0.6666], ["O", 0.4104, 0.7428, 0.7738], ["O", 0.9314, 0.6256, 0.9056], ["O", 0.7728, 0.9724, 0.8259], ["O", 0.5118, 0.5318, 0.9619], ["O", 0.5352, 0.2754, 0.8613], ["Ta", 0.8101, 0.2483, 0.8866], ["O", 0.1877, 0.8351, 0.6657], ["O", 0.5, 0.6373, 0.8576], ["O", 0.1234, 0.4816, 0.7799], ["O", 0.0094, 0.5085, 0.9645], ["O", 0.0682, 0.1508, 0.9173], ["O", 0.8244, 0.6715, 0.6663], ["O", 0.1603, 0.3332, 0.6656], ["O", 0.1127, 0.2825, 0.8134], ["O", 0.918, 0.4954, 0.8211], ["Ta", 0.5375, 0.4617, 0.862], ["Zr", 0.3536, 0.8731, 0.9308], ["O", 0.6155, 0.3819, 0.7782], ["O", 0.8568, 0.1579, 0.9647], ["O", 0.9584, 0.3026, 0.8569], ["Zr", 0.111, 0.1867, 0.6987], ["Ta", 0.205, 0.6716, 0.6913], ["Ta", 0.8484, 0.4748, 0.9365], ["O", 0.0475, 0.0099, 0.8032], ["O", 0.329, 0.6707, 0.9618], ["O", 0.1606, 0.0284, 0.7163], ["O", 0.4735, 0.1777, 0.7176], ["Ta", 0.3038, 0.0178, 0.6968], ["O", 0.3592, 0.2958, 0.8976], ["O", 0.6121, 0.5007, 0.7233], ["O", 0.2114, 0.5699, 0.8456], ["O", 0.4081, 0.8775, 0.8582], ["O", 0.6986, 0.3432, 0.9637], ["O", 0.3137, 0.1624, 0.9594], ["O", 0.8041, 0.1711, 0.666], ["O", 0.6861, 0.5315, 0.8344]]}, "structure_after_r2scan": {"lattice_angstrom": [[9.228, 5.328, 0.0], [-9.228, 5.328, 0.0], [0.0, 0.0, 43.664]], "sites_fractional": [["Si", 0.0027, 0.5065, 0.6285], ["Si", 0.1662, 0.8332, 0.6279], ["Si", 0.9973, 0.0052, 0.6294], ["Si", 0.1647, 0.3345, 0.6282], ["Si", 0.3326, 0.6686, 0.6243], ["Si", 0.3269, 0.1649, 0.627], ["Si", 0.4974, 0.502, 0.6272], ["Si", 0.663, 0.8328, 0.6283], ["Si", 0.4952, 0.0047, 0.6269], ["Si", 0.6635, 0.3348, 0.6273], ["Si", 0.8291, 0.6688, 0.6293], ["Si", 0.828, 0.1674, 0.6273], ["C", 0.1653, 0.669, 0.6121], ["C", 0.3288, 0.9999, 0.6127], ["C", 0.1636, 0.1685, 0.6131], ["C", 0.3305, 0.5001, 0.6128], ["C", 0.4993, 0.8382, 0.6133], ["C", 0.496, 0.333, 0.6138], ["C", 0.6648, 0.6678, 0.6127], ["C", 0.8302, 0.0013, 0.6141], ["C", 0.6637, 0.1684, 0.6125], ["C", 0.833, 0.5029, 0.6148], ["C", 0.9988, 0.8359, 0.6156], ["C", 0.9973, 0.3356, 0.6146], ["Si", 0.1659, 0.6671, 0.5694], ["Si", 0.3322, 0.9995, 0.5697], ["Si", 0.1659, 0.1668, 0.5701], ["Si", 0.3328, 0.4993, 0.5697], ["Si", 0.5005, 0.8347, 0.5699], ["Si", 0.4991, 0.3331, 0.5702], ["Si", 0.6666, 0.6669, 0.5701], ["Si", 0.8328, 1.0, 0.5705], ["Si", 0.6661, 0.1667, 0.5697], ["Si", 0.8334, 0.5006, 0.5707], ["Si", 0.9998, 0.8339, 0.571], ["Si", 0.9994, 0.3337, 0.5705], ["C", 0.1667, 0.5, 0.5557], ["C", 0.3333, 0.8333, 0.5557], ["C", 0.1667, 1.0, 0.5557], ["C", 0.3333, 0.3333, 0.5557], ["C", 0.5, 0.6667, 0.5557], ["C", 0.5, 0.1667, 0.5557], ["C", 0.6667, 0.5, 0.5557], ["C", 0.8333, 0.8333, 0.5557], ["C", 0.6667, 1.0, 0.5557], ["C", 0.8333, 0.3333, 0.5557], ["C", 0.0, 0.6667, 0.5557], ["C", 0.0, 0.1667, 0.5557], ["Si", 0.1667, 0.5, 0.5123], ["Si", 0.3333, 0.8333, 0.5123], ["Si", 0.1667, 1.0, 0.5123], ["Si", 0.3333, 0.3333, 0.5123], ["Si", 0.5, 0.6667, 0.5123], ["Si", 0.5, 0.1667, 0.5123], ["Si", 0.6667, 0.5, 0.5123], ["Si", 0.8333, 0.8333, 0.5123], ["Si", 0.6667, 1.0, 0.5123], ["Si", 0.8333, 0.3333, 0.5123], ["Si", 0.0, 0.6667, 0.5123], ["Si", 0.0, 0.1667, 0.5123], ["C", 0.1667, 0.6667, 0.4978], ["C", 0.3333, 0.0, 0.4978], ["C", 0.1667, 0.1667, 0.4978], ["C", 0.3333, 0.5, 0.4978], ["C", 0.5, 0.8333, 0.4978], ["C", 0.5, 0.3333, 0.4978], ["C", 0.6667, 0.6667, 0.4978], ["C", 0.8333, 0.0, 0.4978], ["C", 0.6667, 0.1667, 0.4978], ["C", 0.8333, 0.5, 0.4978], ["C", 0.0, 0.8333, 0.4978], ["C", 0.0, 0.3333, 0.4978], ["Si", 0.1667, 0.6667, 0.4546], ["Si", 0.3333, 0.0, 0.4546], ["Si", 0.1667, 0.1667, 0.4546], ["Si", 0.3333, 0.5, 0.4546], ["Si", 0.5, 0.8333, 0.4546], ["Si", 0.5, 0.3333, 0.4546], ["Si", 0.6667, 0.6667, 0.4546], ["Si", 0.8333, 0.0, 0.4546], ["Si", 0.6667, 0.1667, 0.4546], ["Si", 0.8333, 0.5, 0.4546], ["Si", 0.0, 0.8333, 0.4546], ["Si", 0.0, 0.3333, 0.4546], ["C", 1.0, 0.5, 0.4403], ["C", 0.1667, 0.8333, 0.4403], ["C", 0.0, 0.0, 0.4403], ["C", 0.1667, 0.3333, 0.4403], ["C", 0.3333, 0.6667, 0.4403], ["C", 0.3333, 0.1667, 0.4403], ["C", 0.5, 0.5, 0.4403], ["C", 0.6667, 0.8333, 0.4403], ["C", 0.5, 1.0, 0.4403], ["C", 0.6667, 0.3333, 0.4403], ["C", 0.8333, 0.6667, 0.4403], ["C", 0.8333, 0.1667, 0.4403], ["Si", 1.0, 0.5, 0.397], ["Si", 0.1667, 0.8333, 0.397], ["Si", 0.0, 0.0, 0.397], ["Si", 0.1667, 0.3333, 0.397], ["Si", 0.3333, 0.6667, 0.397], ["Si", 0.3333, 0.1667, 0.397], ["Si", 0.5, 0.5, 0.397], ["Si", 0.6667, 0.8333, 0.397], ["Si", 0.5, 1.0, 0.397], ["Si", 0.6667, 0.3333, 0.397], ["Si", 0.8333, 0.6667, 0.397], ["Si", 0.8333, 0.1667, 0.397], ["C", 0.1667, 0.6667, 0.3825], ["C", 0.3333, 0.0, 0.3825], ["C", 0.1667, 0.1667, 0.3825], ["C", 0.3333, 0.5, 0.3825], ["C", 0.5, 0.8333, 0.3825], ["C", 0.5, 0.3333, 0.3825], ["C", 0.6667, 0.6667, 0.3825], ["C", 0.8333, 0.0, 0.3825], ["C", 0.6667, 0.1667, 0.3825], ["C", 0.8333, 0.5, 0.3825], ["C", 0.0, 0.8333, 0.3825], ["C", 0.0, 0.3333, 0.3825], ["H", 0.1667, 0.6667, 0.358], ["H", 0.3333, 0.0, 0.358], ["H", 0.1667, 0.1667, 0.358], ["H", 0.3333, 0.5, 0.358], ["H", 0.5, 0.8333, 0.358], ["H", 0.5, 0.3333, 0.358], ["H", 0.6667, 0.6667, 0.358], ["H", 0.8333, 0.0, 0.358], ["H", 0.6667, 0.1667, 0.358], ["H", 0.8333, 0.5, 0.358], ["H", 0.0, 0.8333, 0.358], ["H", 0.0, 0.3333, 0.358], ["Si", 0.0027, 0.4993, 0.0023], ["Si", 0.1716, 0.8325, 0.9985], ["Si", 0.9998, 0.9938, 0.0021], ["Si", 0.1687, 0.3335, 0.0006], ["Si", 0.3341, 0.6647, 0.9998], ["Si", 0.331, 0.1636, 0.998], ["Si", 0.5029, 0.5027, 0.9991], ["Si", 0.6703, 0.8329, 0.0], ["Si", 0.502, 0.9978, 0.9993], ["Si", 0.6704, 0.3308, 0.0007], ["Si", 0.8353, 0.6584, 0.9979], ["Si", 0.8372, 0.1632, 0.0016], ["C", 0.1695, 0.6666, 0.0145], ["C", 0.3356, 0.0006, 0.0135], ["C", 0.1674, 0.165, 0.0139], ["C", 0.3359, 0.4997, 0.0144], ["C", 0.5016, 0.8309, 0.0138], ["C", 0.5003, 0.3317, 0.0121], ["C", 0.6716, 0.6659, 0.0134], ["C", 0.8346, 0.9968, 0.0158], ["C", 0.6685, 0.1635, 0.0141], ["C", 0.835, 0.4971, 0.0153], ["C", 0.0019, 0.827, 0.0133], ["C", 0.0018, 0.3322, 0.0151], ["Si", 0.1674, 0.6671, 0.0577], ["Si", 0.3335, 0.0003, 0.057], ["Si", 0.1672, 0.1666, 0.0575], ["Si", 0.334, 0.5004, 0.0575], ["Si", 0.5001, 0.8326, 0.0573], ["Si", 0.4995, 0.3328, 0.0568], ["Si", 0.668, 0.6667, 0.0571], ["Si", 0.833, 0.999, 0.0583], ["Si", 0.6667, 0.1658, 0.0575], ["Si", 0.8335, 0.4999, 0.058], ["Si", 0.0001, 0.8313, 0.0571], ["Si", 0.0002, 0.3331, 0.0581], ["C", 0.1667, 0.5, 0.072], ["C", 0.3333, 0.8333, 0.072], ["C", 0.1667, 1.0, 0.072], ["C", 0.3333, 0.3333, 0.072], ["C", 0.5, 0.6667, 0.072], ["C", 0.5, 0.1667, 0.072], ["C", 0.6667, 0.5, 0.072], ["C", 0.8333, 0.8333, 0.072], ["C", 0.6667, 1.0, 0.072], ["C", 0.8333, 0.3333, 0.072], ["C", 0.0, 0.6667, 0.072], ["C", 0.0, 0.1667, 0.072], ["Si", 0.1667, 0.5, 0.1153], ["Si", 0.3333, 0.8333, 0.1153], ["Si", 0.1667, 1.0, 0.1153], ["Si", 0.3333, 0.3333, 0.1153], ["Si", 0.5, 0.6667, 0.1153], ["Si", 0.5, 0.1667, 0.1153], ["Si", 0.6667, 0.5, 0.1153], ["Si", 0.8333, 0.8333, 0.1153], ["Si", 0.6667, 1.0, 0.1153], ["Si", 0.8333, 0.3333, 0.1153], ["Si", 0.0, 0.6667, 0.1153], ["Si", 0.0, 0.1667, 0.1153], ["C", 0.1667, 0.6667, 0.1298], ["C", 0.3333, 0.0, 0.1298], ["C", 0.1667, 0.1667, 0.1298], ["C", 0.3333, 0.5, 0.1298], ["C", 0.5, 0.8333, 0.1298], ["C", 0.5, 0.3333, 0.1298], ["C", 0.6667, 0.6667, 0.1298], ["C", 0.8333, 0.0, 0.1298], ["C", 0.6667, 0.1667, 0.1298], ["C", 0.8333, 0.5, 0.1298], ["C", 0.0, 0.8333, 0.1298], ["C", 0.0, 0.3333, 0.1298], ["Si", 0.1667, 0.6667, 0.173], ["Si", 0.3333, 0.0, 0.173], ["Si", 0.1667, 0.1667, 0.173], ["Si", 0.3333, 0.5, 0.173], ["Si", 0.5, 0.8333, 0.173], ["Si", 0.5, 0.3333, 0.173], ["Si", 0.6667, 0.6667, 0.173], ["Si", 0.8333, 0.0, 0.173], ["Si", 0.6667, 0.1667, 0.173], ["Si", 0.8333, 0.5, 0.173], ["Si", 0.0, 0.8333, 0.173], ["Si", 0.0, 0.3333, 0.173], ["C", 1.0, 0.5, 0.1873], ["C", 0.1667, 0.8333, 0.1873], ["C", 0.0, 0.0, 0.1873], ["C", 0.1667, 0.3333, 0.1873], ["C", 0.3333, 0.6667, 0.1873], ["C", 0.3333, 0.1667, 0.1873], ["C", 0.5, 0.5, 0.1873], ["C", 0.6667, 0.8333, 0.1873], ["C", 0.5, 1.0, 0.1873], ["C", 0.6667, 0.3333, 0.1873], ["C", 0.8333, 0.6667, 0.1873], ["C", 0.8333, 0.1667, 0.1873], ["Si", 1.0, 0.5, 0.2307], ["Si", 0.1667, 0.8333, 0.2307], ["Si", 0.0, 0.0, 0.2307], ["Si", 0.1667, 0.3333, 0.2307], ["Si", 0.3333, 0.6667, 0.2307], ["Si", 0.3333, 0.1667, 0.2307], ["Si", 0.5, 0.5, 0.2307], ["Si", 0.6667, 0.8333, 0.2307], ["Si", 0.5, 1.0, 0.2307], ["Si", 0.6667, 0.3333, 0.2307], ["Si", 0.8333, 0.6667, 0.2307], ["Si", 0.8333, 0.1667, 0.2307], ["C", 0.1667, 0.6667, 0.2451], ["C", 0.3333, 0.0, 0.2451], ["C", 0.1667, 0.1667, 0.2451], ["C", 0.3333, 0.5, 0.2451], ["C", 0.5, 0.8333, 0.2451], ["C", 0.5, 0.3333, 0.2451], ["C", 0.6667, 0.6667, 0.2451], ["C", 0.8333, 0.0, 0.2451], ["C", 0.6667, 0.1667, 0.2451], ["C", 0.8333, 0.5, 0.2451], ["C", 0.0, 0.8333, 0.2451], ["C", 0.0, 0.3333, 0.2451], ["H", 0.1667, 0.6667, 0.2696], ["H", 0.3333, 0.0, 0.2696], ["H", 0.1667, 0.1667, 0.2696], ["H", 0.3333, 0.5, 0.2696], ["H", 0.5, 0.8333, 0.2696], ["H", 0.5, 0.3333, 0.2696], ["H", 0.6667, 0.6667, 0.2696], ["H", 0.8333, 0.0, 0.2696], ["H", 0.6667, 0.1667, 0.2696], ["H", 0.8333, 0.5, 0.2696], ["H", 0.0, 0.8333, 0.2696], ["H", 0.0, 0.3333, 0.2696], ["Ta", 0.2383, 0.1164, 0.9189], ["Ta", 0.2889, 0.5153, 0.7516], ["O", 0.7767, 0.3017, 0.7219], ["O", 0.7692, 0.0721, 0.9071], ["O", 0.2189, 0.6708, 0.9047], ["O", 0.5964, 0.95, 0.7729], ["O", 0.6595, 0.3219, 0.6648], ["Ta", 0.6725, 0.0711, 0.8061], ["O", 0.8346, 0.6268, 0.9603], ["O", 0.3684, 0.3474, 0.8346], ["O", 0.3512, 0.5276, 0.908], ["O", 0.4969, 0.9885, 0.9622], ["O", 0.669, 0.1216, 0.853], ["O", 0.8113, 0.6975, 0.7877], ["O", 0.9822, 0.2181, 0.7286], ["O", 0.4884, 0.0279, 0.6647], ["O", 0.307, 0.8398, 0.7159], ["O", 0.2641, 0.0546, 0.841], ["O", 0.1065, 0.5067, 0.7235], ["Ta", 0.3687, 0.681, 0.8742], ["O", 0.8888, 0.7934, 0.8516], ["Ta", 0.2301, 0.1814, 0.8136], ["Ta", 0.8983, 0.7616, 0.894], ["O", 0.7915, 0.8356, 0.9139], ["O", 0.3135, 0.1935, 0.7767], ["Ta", 0.9363, 0.3516, 0.7473], ["O", 0.1709, 0.3486, 0.9635], ["Ta", 0.0561, 0.409, 0.8237], ["O", 0.6543, 0.8188, 0.6652], ["O", 0.356, 0.0223, 0.9021], ["O", 0.9614, 0.3778, 0.915], ["O", 0.0769, 0.9117, 0.9026], ["O", 0.288, 0.335, 0.7251], ["Ta", 0.8759, 0.0248, 0.9373], ["Zr", 0.565, 0.6649, 0.928], ["O", 0.3704, 0.6356, 0.7142], ["O", 0.8261, 0.2336, 0.7858], ["O", 0.3299, 0.671, 0.6618], ["Ta", 0.7841, 0.506, 0.7939], ["Ta", 0.5095, 0.8322, 0.7365], ["O", 0.988, 0.9808, 0.965], ["O", 0.3056, 0.1411, 0.6646], ["Ta", 0.4345, 0.0611, 0.8546], ["O", 0.0348, 0.5376, 0.6659], ["Ta", 0.6658, 0.1772, 0.6897], ["O", 0.426, 0.4799, 0.7697], ["O", 0.6478, 0.5705, 0.8975], ["O", 0.7137, 0.3268, 0.9052], ["Zr", 0.1743, 0.4855, 0.9326], ["Zr", 0.6505, 0.6564, 0.6907], ["Ta", 0.4624, 0.3409, 0.7452], ["O", 0.9008, 0.5103, 0.7615], ["O", 0.497, 0.0722, 0.8117], ["O", 0.5992, 0.0077, 0.7145], ["Ta", 0.8609, 0.8555, 0.8139], ["O", 0.6829, 0.8429, 0.9621], ["O", 0.1902, 0.8353, 0.9611], ["O", 0.4989, 0.5083, 0.6643], ["O", 0.6434, 0.778, 0.7296], ["O", 0.4989, 0.8032, 0.9092], ["O", 0.9992, 0.0267, 0.6664], ["O", 0.3681, 0.6987, 0.7685], ["O", 0.9219, 0.6067, 0.9038], ["O", 0.7531, 0.9488, 0.8194], ["O", 0.5091, 0.525, 0.962], ["O", 0.5262, 0.2596, 0.863], ["Ta", 0.8023, 0.2333, 0.8861], ["O", 0.1864, 0.8292, 0.6666], ["O", 0.4912, 0.6182, 0.8576], ["O", 0.1123, 0.439, 0.778], ["O", 0.0066, 0.5018, 0.964], ["O", 0.0572, 0.1336, 0.9169], ["O", 0.8156, 0.6689, 0.6667], ["O", 0.1619, 0.33, 0.6656], ["O", 0.1008, 0.2552, 0.8155], ["O", 0.9164, 0.4763, 0.8199], ["Ta", 0.5314, 0.4461, 0.8622], ["Zr", 0.3488, 0.8596, 0.9319], ["O", 0.6109, 0.3642, 0.7767], ["O", 0.8517, 0.1511, 0.9644], ["O", 0.9543, 0.2921, 0.8573], ["Zr", 0.1087, 0.182, 0.6982], ["Ta", 0.202, 0.6568, 0.6914], ["Ta", 0.843, 0.4635, 0.9364], ["O", 0.0399, 0.9891, 0.803], ["O", 0.3254, 0.6638, 0.9616], ["O", 0.1617, 0.0245, 0.7157], ["O", 0.4631, 0.1752, 0.718], ["Ta", 0.3061, 0.0139, 0.6966], ["O", 0.3466, 0.2771, 0.8982], ["O", 0.6, 0.4889, 0.7224], ["O", 0.2083, 0.5536, 0.8444], ["O", 0.4049, 0.8614, 0.8575], ["O", 0.6934, 0.3364, 0.9635], ["O", 0.3106, 0.1553, 0.9598], ["O", 0.8055, 0.1666, 0.6654], ["O", 0.6785, 0.5099, 0.834]]}, "definitions": "The barrier for holes is the channel's valence edge less the insulator's, and that for electrons is the insulator's conduction edge less the channel's. By our own rule, the glass's valence edge passes over one filled level for every 20 anions, which in oxides usually puts it 0.2 to 0.7 eV under the highest, and with nitrogen can put it further. Its conduction edge passes over up to as many empty levels that are spread over fewer than ten atoms.", "run_times": ["r²SCAN and HSE06 on the channel's crystal (8 atoms): 8 s on 16 vCPUs (Intel Xeon).", "melt, quench and vibrations of the glass with PET-MAD, 6 runs (102 atoms): 1,715 to 2,335 s each on 4 vCPUs (AMD EPYC).", "r²SCAN relaxation of the glass in the DFT code, 6 runs (102 atoms): 155 to 706 s each on 16 vCPUs (AMD EPYC, Intel Xeon).", "levels of the glass in the DFT code, once with HSE06 and twice with dielectric-dependent PBE0, 6 runs (102 atoms): 249 to 494 s each on 16 vCPUs (AMD EPYC, Intel Xeon).", "melt and quench of the insulator on the channel with PET-MAD, 10 runs (265 atoms): 671 to 2,036 s each on 16 vCPUs (AMD EPYC, Intel Xeon).", "r²SCAN relaxation of the stack in the DFT code, 10 runs (361 atoms): 168 to 348 s each on 16 vCPUs (AMD EPYC, Intel Xeon)."]}